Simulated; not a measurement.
{"formula": "C10H20N6NiO8S2", "space_group": "P-1", "property": "refractive index and optical absorption", "method": {"name": "r²SCAN+rVV10 by independent particles, moved to HSE06's gap, without excitons, local fields, phonons or spin–orbit coupling", "program": "dft"}, "notes": ["The onsets rest on HSE06's gap, which is too narrow in such crystals, and leave out excitons, which lower a real edge and so take back much of that error, or reverse it. In our two tests, that gap lay 0.3 and 0.4 eV above the measured edge of absorption.", "Coordinates of k are in the reciprocal axes of the conventional cell."], "caution": "Some of these results are doubtful; see the notes after them.", "structure": {"cell": {"a": 6.335, "b": 8.218, "c": 8.861, "alpha": 104.66, "beta": 107.13, "gamma": 97.92}, "sites": [["Ni", "1a", 0, 0, 0], ["C", "2i", 0.1293, 0.8864, 0.2964], ["C", "2i", 0.2555, 0.3176, 0.4777], ["C", "2i", 0.294, 0.614, 0.8867], ["C", "2i", 0.3932, 0.5271, 0.0118], ["C", "2i", 0.414, 0.428, 0.4249], ["O", "2i", 0.0425, 0.3013, 0.4144], ["O", "2i", 0.0876, 0.5384, 0.7873], ["O", "2i", 0.3418, 0.2465, 0.5832], ["O", "2i", 0.403, 0.7465, 0.8788], ["N", "2i", 0.0887, 0.1098, 0.7423], ["N", "2i", 0.1839, 0.0418, 0.8722], ["N", "2i", 0.2296, 0.831, 0.4204], ["H", "2i", 0.0324, 0.6056, 0.702], ["H", "2i", 0.1364, 0.7823, 0.4829], ["H", "2i", 0.1894, 0.1524, 0.6788], ["H", "2i", 0.2216, 0.9264, 0.8229], ["H", "2i", 0.2667, 0.4161, 1.0003], ["H", "2i", 0.3352, 0.1272, 0.9522], ["H", "2i", 0.3185, 0.4828, 0.3342], ["H", "2i", 0.3886, 0.8107, 0.4326], ["H", "2i", 0.4376, 0.6197, 0.1356], ["H", "2i", 0.5026, 0.3429, 0.3632], ["S", "2i", 0.279, 0.9581, 0.1834]], "relaxed_in": "r²SCAN+rVV10", "starting_structure": "a measured one from the Crystallography Open Database"}, "values": {"refractive_index_at_long_wavelengths": 1.71, "electronic_permittivity": 2.91, "refractive_index_at_589_nm": 1.73, "refractive_index_at_589_nm_by_polarisation": {"at 43° from b": 1.56, "at 30° from a": 1.75, "at 44° from c": 1.87}, "birefringence_at_long_wavelengths": 0.286, "birefringence_at_589_nm": 0.31, "abbe_number": 40, "onset_of_direct_absorption_at_1_per_μm_eV": 5.2, "onset_above_band_gap_eV": 1.47, "onset_of_direct_absorption_at_10_per_μm_eV": 5.48, "direct_absorption_at_589_nm_per_μm": 0, "efficiency_of_an_ideal_solar_cell_0.5_μm_thick_by_direct_absorption_percent": 0.2}, "ground_state": {"method": "r²SCAN+rVV10", "program": "dft", "energy_above_hull_meV_per_atom": 154, "magnetic_order": "none"}, "notes_on_the_results": {"notes": ["The shift to HSE06's gap, of 1.88 eV, is probably set by d or f levels. It would then be false for the other transitions, and this spectrum far from the real one.", "Every transition is moved up by 1.88 eV, which makes the least direct gap 3.76 eV, as in HSE06. The band gap in HSE06 is 3.73 eV, and without phonons nothing is absorbed between the two.", "The transition across r²SCAN+rVV10's least direct gap, at the zone-boundary point k = (−0.5, 0.5, 0.5), is forbidden or nearly so: its Kane energy 2|p|²/m is under 0.01 eV. The first transition at that point whose mean Kane energy is 1 eV or more lies 2.18 eV higher.", "Direct absorption that is under 1 per μm, but can still matter in a thick piece, begins at the least direct gap of 3.76 eV.", "Some polarisation reaches 1 per μm at 3.77 eV, but from 3.98 to 5.18 eV none does, and only at 5.56 eV do they all. The first polarisation lies at 33° from c and the last at 31° from b, 82° apart. In between, the strongest absorption falls back to 0.00 per μm, at 4.82 eV.", "Up to 11 eV, the mean ε₂, smoothed by 0.1 eV, has 5 peaks, of which the lowest in energy and the most prominent are 3.4 at 5.9 eV, 2.7 at 7.5 eV, 2.3 at 8.1 eV and 2.4 at 8.8 eV.", "The shift exceeds the gap that it corrects, so the strength of the absorption near the edge is uncertain.", "A weaker band lies below the main absorption, and the onset at 1 per μm may be either's.", "If this gap lies between the filled and the empty d levels of Ni, HSE06 may overstate it, since in pyrite it sets such levels over 1 eV farther apart than GW does (Zhang and Jiang, 2021, Front. Chem. 9, 747972). The onsets would then be too high, and the index too low.", "The remaining notes are on the crystal's structure and ground state.", "Its volume ends 6% smaller than in the measured structure from which it began. The calculation leaves out thermal and zero-point expansion.", "In our tests on crystals of molecules, so narrow a gap in r²SCAN+rVV10 was typically 40 to 50% narrower than HSE06's."], "on_the_method": {"known_error": "In our test on pyrite, in which so large a shift was set by d levels, this method put the edge of absorption over 1 eV too high."}}, "run_times": {"this_property": ["HSE06 single point with band energies (47 atoms, 36 k-points, bands at 8 k-points): 27 s on 32 vCPUs (AMD EPYC).", "r²SCAN+rVV10 single point with independent-particle optics (47 atoms, 45 k-points, 195 bands, k·p interpolation between the k-points): 44 s on 16 vCPUs (AMD EPYC).", "r²SCAN+rVV10 single point with independent-particle optics (47 atoms, 45 k-points, 1 k-point for the optics, 65 empty bands): 25 s on 16 vCPUs (AMD EPYC).", "Together these used 33 vCPU-minutes."]}}